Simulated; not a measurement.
{"formula": "C8H3Cl2FN2", "space_group": "P2_1/c", "property": "band gap", "method": {"name": "HSE06, without phonons or spin–orbit coupling, but for the values that name the coupling", "program": "dft", "known_error": ""}, "values": {"band_gap_eV": 3.68, "gap_type": "direct", "valence_top_at": "Γ", "conduction_bottom_at": "Γ", "least_direct_gap_eV": 3.68, "band_gap_with_spin_orbit_eV": 3.68}, "structure": {"cell": {"a": 3.687, "b": 14.874, "c": 14.177, "beta": 98.77}, "sites": [["C", "4e", 0.0488, 0.2462, 0.2432], ["C", "4e", 0.2252, 0.1653, 0.2767], ["C", "4e", 0.2295, 0.0858, 0.223], ["C", "4e", 0.2271, 0.1883, 0.8854], ["C", "4e", 0.405, 0.1679, 0.3732], ["C", "4e", 0.4075, 0.011, 0.2631], ["C", "4e", 0.4118, 0.5911, 0.0863], ["C", "4e", 0.4159, 0.5159, 0.1422], ["H", "4e", 0.0901, 0.0843, 0.15], ["H", "4e", 0.2713, 0.5924, 0.0135], ["H", "4e", 0.4103, 0.5516, 0.7247], ["N", "4e", 0.0458, 0.1815, 0.796], ["N", "4e", 0.404, 0.2437, 0.4273], ["Cl", "4e", 0.1797, 0.7477, 0.8717], ["Cl", "4e", 0.2221, 0.0904, 0.9524], ["F", "4e", 0.2411, 0.0581, 0.6052]], "relaxed_in": "r²SCAN+rVV10", "starting_structure": "a measured one from the Crystallography Open Database"}, "ground_state": {"method": "r²SCAN+rVV10", "program": "dft", "energy_above_hull_meV_per_atom": 247, "band_gap_eV": 2.99, "magnetic_order": "none"}, "notes_on_the_results": {"notes": ["Spin–orbit coupling doesn't change the gap in r²SCAN on this structure, and so is taken not to change HSE06's.", "The remaining notes are on the crystal's structure and ground state.", "Its volume ends 7% smaller than in the measured structure from which it began. The calculation leaves out thermal and zero-point expansion."]}, "run_times": {"this_property": ["HSE06 single point with band energies (64 atoms, 12 k-points, bands at 4 k-points): 54 s on 32 vCPUs (Intel Xeon).", "r²SCAN single point, 2 runs (64 atoms): 14 s (12 k-points) and 42 s (56 k-points) on 16 vCPUs (Intel Xeon).", "r²SCAN single point with band energies, 2 runs (64 atoms, 12 k-points): 22 s (bands at 21 k-points) and 32 s (bands at 39 k-points) on 16 vCPUs (Intel Xeon).", "r²SCAN+SOC single point with band energies (64 atoms, 12 k-points, with a search for the band edges over many further k-points): 22 s on 16 vCPUs (AMD EPYC).", "Together these used 64 vCPU-minutes.", "Of these, the runs added for a study of the band edges with spin–orbit coupling (methods run: r²SCAN, r²SCAN+SOC) used 35 vCPU-minutes.", "A calculation may also rest on runs that weren't added for it."]}}